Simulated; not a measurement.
{"formula": "CoNbO4", "space_group": "C2/m", "property": "band gap under pressure", "method": {"name": "r²SCAN+U (U = 2.3 eV on Co), from cells of slightly less and more volume with the shape and atoms relaxed, at 0 K", "program": "dft", "known_error": "In our tests of r²SCAN on nine mostly stiff crystals without moments, the gap's dE/d ln V was on average 1.0 eV from the measured one and its dE/dP 7 meV per GPa, though a soft crystal's error per GPa can be many times that."}, "notes": ["The remaining notes are on the crystal's structure and ground state.", "In a compound of low-spin Fe, Co or Ni without moments, the gap in r²SCAN+U can be too wide as well as too narrow."], "caution": "Some of these results are doubtful; see the notes after them.", "values": {"gap_slope_with_pressure_meV_per_GPa": 2.0, "gap_slope_with_log_volume_eV": -0.39, "least_direct_gap_slope_with_log_volume_eV": -0.39, "hydrostatic_bulk_modulus_GPa": 193}, "structure": {"cell": {"a": 12.075, "b": 3.803, "c": 6.456, "beta": 107.86}, "sites": [["Co", "4i", 0.2052, 0, 0.3283], ["Nb", "4i", 0.1049, 0, 0.7365], ["O", "4i", 0.0569, 0, 0.3625], ["O", "4i", 0.1438, 0, 0.026], ["O", "4i", 0.2639, 0, 0.6395], ["O", "4i", 0.3587, 0, 0.3025]], "relaxed_in": "r²SCAN+U (U = 2.3 eV on Co)", "starting_structure": "a measured one from the Crystallography Open Database"}, "ground_state": {"method": "r²SCAN+U", "program": "dft", "energy_above_hull_meV_per_atom": 48, "band_gap_eV": 2.13, "magnetic_order": "none"}, "notes_on_the_results": {"notes": ["With 2% less and more volume (steps of 0.02 in ln V), and the shape and atoms relaxed, the pressure changes by +4.03 and −3.67 GPa, which is a bulk modulus of 193 GPa. Each 1% of volume changes a by 0.36%, b by 0.32% and c by 0.33%, and the angles too.", "The r²SCAN+U gap changes by +8 meV when squeezed and by −8 meV when stretched, so dE/d ln V is −0.39 eV and dE/dP is 2.0 meV per GPa.", "The gap stays direct, so the least direct gap has nearly the same slope.", "A slope of under 1 eV in the volume is within the method's error, so even its sign is unsure."]}, "run_times": {"this_property": ["r²SCAN+U relaxation in a fixed cell, 7 runs (12 atoms, 270 k-points): from 13 s (3 steps) to 22 s (5 steps) on 16 vCPUs (AMD EPYC), summing to 1.9 min.", "r²SCAN+U single point with band energies, 3 runs (12 atoms, 270 k-points): from 10 s (bands at 66 k-points) to 10 s (bands at 75 k-points) on 16 vCPUs (AMD EPYC), summing to 30 s.", "Together these used 38 vCPU-minutes."]}}